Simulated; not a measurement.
{"material": "amorphous Lu₀.₉Al₀.₁O₁.₅ on GaP", "family": "amorphous insulators on silicon, germanium and other cubic channels", "design": {"channel": "GaP", "host": "Lu", "guest": "Al", "share": 0.1, "nitrogen": 0}, "what": "one periodic stack of amorphous Lu₀.₉Al₀.₁O₁.₅ and GaP(001), with two interfaces", "formula": "Al5Ga48Lu43O84P40", "method": "A stack is periodic, with two abrupt interfaces on GaP(001), and has no native oxide, interlayer, hydrogen or fixed charge. Both of the channel's faces end in Ga. The insulator has just enough extra anions to take the electrons of the faces' cut bonds. The insulator was melted and quenched between the faces by the learned potential PET-MAD, with every mass set to 25 u, under restraints that keep the channel whole, its back bonds free of anions, the anions apart and the film unpolarised. Then r²SCAN relaxed it for up to about eight steps at one k-point, with the channel's inner planes held, and lined up the two sides by the potentials at their atoms. The insulator's edges are medians over 6 cells of the glass alone, which PET-MAD quenched and r²SCAN relaxed. They are from PBE0 with 1/ε∞ of exact exchange, in one snapshot of PET-MAD's zero-point and 300 K vibrations. The channel's edges are HSE06's at r²SCAN's lattice, with the valence edge raised as spin–orbit coupling raises r²SCAN's. The code is our DFT code, but for the channel's lattice and spin–orbit shift and the glass's ε∞, which are VASP's.", "check_against_measurements": {"summary": "This method failed its check, against internal photoemission from one group on 12 channels and photoemission from seven groups on silicon. Between channels, a change in the insulator's conduction edge over the channel's valence edge was 0.68 eV off (root mean square), where 0.5 was allowed and predicting no change gives 0.70. A change of insulator was 0.69 eV off for electrons, against 0.64, and 0.87 for holes, against 0.92. Without silica, both were about twice as far off as predicting no change. Against internal photoemission, the conduction edges of insulators other than silica lay 0.5 eV too low on silicon, on average, and 0.5 eV too high on germanium. Barriers for holes were 0.7 eV too high on average, and Al₂O₃'s and HfO₂'s on silicon 0.9 to 2.3 eV too high. Nine of the alloy channels weren't compared, SiGe among them. The channel's gap, which the barrier for electrons subtracts, is unchecked, as are the density, the permittivity and the bonds.", "properties": {}}, "caveats": ["The potential feels no long-range field, and it sets where the ions near the interface end up, and so the interface's dipole. Melting eight pairs again in r²SCAN moved their mean barriers by up to 0.7 eV, and the standard errors leave that out.", "A stack has a gap if r²SCAN gives it over 0.3 eV at its one k-point. The others are averaged in, and the mean is unsound if they are the majority.", "By our own rule, a cell is partly crystallised if its cations' strongest Bragg peak is over half a perfect crystal's. Glassy ones have 0.15 to 0.4 of it, and some lie between.", "The hybrid's gaps of these glasses can miss those of real films by about 2 eV either way. Silica's is 9.9 eV against a measured 8.9 (Afanas'ev and Stesmans, 2000)."], "this_stack": {"electron_barrier_ev": 2.01, "hole_barrier_ev": 1.475, "r2scan_gap_at_one_k_point_ev": 2.317}, "mean_of_all_stacks": {"electron_barrier_ev": 1.493, "hole_barrier_ev": 1.993, "percent_with_a_gap": 100.0}, "partly_crystallised": false, "strongest_bragg_peak_of_the_cations": 0.252, "mean_atom_of_the_channel_faces": {"bonds_to_insulator_anions": 1.938, "bonds_to_insulator_cations": 0.0, "bonds_along_the_face": 0.0, "share_with_under_four_bonds": 0.062}, "largest_force_left_ev_angstrom": 0.166, "quench_ps": 13.8, "structure_from_learned_potential": {"lattice_angstrom": [[10.9, 0.0, 0.0], [0.0, 10.9, 0.0], [0.0, 0.0, 30.84]], "sites_fractional": [["Ga", 0.0099, 0.9851, 0.4405], ["Ga", 0.2819, 0.2721, 0.44], ["Ga", 0.0261, 0.5077, 0.4458], ["Ga", 0.234, 0.7281, 0.4342], ["Ga", 0.5337, 0.0423, 0.4432], ["Ga", 0.775, 0.2193, 0.451], ["Ga", 0.4882, 0.4865, 0.4439], ["Ga", 0.7699, 0.7815, 0.4462], ["P", 0.132, 0.3773, 0.3975], ["P", 0.3923, 0.1356, 0.3967], ["P", 0.131, 0.8733, 0.3935], ["P", 0.3807, 0.6184, 0.3955], ["P", 0.6394, 0.3679, 0.4067], ["P", 0.8908, 0.1212, 0.3976], ["P", 0.6242, 0.8776, 0.3989], ["P", 0.8738, 0.622, 0.4054], ["Ga", 0.0054, 0.2535, 0.3533], ["Ga", 0.2588, 0.0062, 0.3534], ["Ga", 0.9949, 0.746, 0.3542], ["Ga", 0.2507, 0.5001, 0.3516], ["Ga", 0.5136, 0.2591, 0.3537], ["Ga", 0.7536, 0.0023, 0.3535], ["Ga", 0.502, 0.7519, 0.3529], ["Ga", 0.7507, 0.4989, 0.3576], ["P", 0.125, 0.125, 0.3093], ["P", 0.375, 0.375, 0.3093], ["P", 0.125, 0.625, 0.3093], ["P", 0.375, 0.875, 0.3093], ["P", 0.625, 0.125, 0.3093], ["P", 0.875, 0.375, 0.3093], ["P", 0.625, 0.625, 0.3093], ["P", 0.875, 0.875, 0.3093], ["Ga", 0.0, 0.0, 0.2651], ["Ga", 0.25, 0.25, 0.2651], ["Ga", 0.0, 0.5, 0.2651], ["Ga", 0.25, 0.75, 0.2651], ["Ga", 0.5, 0.0, 0.2651], ["Ga", 0.75, 0.25, 0.2651], ["Ga", 0.5, 0.5, 0.2651], ["Ga", 0.75, 0.75, 0.2651], ["P", 0.125, 0.375, 0.2209], ["P", 0.375, 0.125, 0.2209], ["P", 0.125, 0.875, 0.2209], ["P", 0.375, 0.625, 0.2209], ["P", 0.625, 0.375, 0.2209], ["P", 0.875, 0.125, 0.2209], ["P", 0.625, 0.875, 0.2209], ["P", 0.875, 0.625, 0.2209], ["Ga", 0.0, 0.25, 0.1767], ["Ga", 0.25, 0.0, 0.1767], ["Ga", 0.0, 0.75, 0.1767], ["Ga", 0.25, 0.5, 0.1767], ["Ga", 0.5, 0.25, 0.1767], ["Ga", 0.75, 0.0, 0.1767], ["Ga", 0.5, 0.75, 0.1767], ["Ga", 0.75, 0.5, 0.1767], ["P", 0.125, 0.125, 0.1325], ["P", 0.375, 0.375, 0.1325], ["P", 0.125, 0.625, 0.1325], ["P", 0.375, 0.875, 0.1325], ["P", 0.625, 0.125, 0.1325], ["P", 0.875, 0.375, 0.1325], ["P", 0.625, 0.625, 0.1325], ["P", 0.875, 0.875, 0.1325], ["Ga", 0.0012, 0.9996, 0.0875], ["Ga", 0.2494, 0.2535, 0.0894], ["Ga", 0.9934, 0.5064, 0.0868], ["Ga", 0.2425, 0.7556, 0.088], ["Ga", 0.4993, 0.999, 0.0877], ["Ga", 0.753, 0.2509, 0.0885], ["Ga", 0.5002, 0.4957, 0.0891], ["Ga", 0.745, 0.7545, 0.0864], ["P", 0.1107, 0.3658, 0.0431], ["P", 0.3852, 0.1405, 0.0467], ["P", 0.1252, 0.8807, 0.0383], ["P", 0.3649, 0.6205, 0.0465], ["P", 0.6303, 0.3777, 0.0452], ["P", 0.8743, 0.123, 0.0439], ["P", 0.609, 0.8662, 0.0398], ["P", 0.8755, 0.6425, 0.0368], ["Ga", 0.0095, 0.2181, 0.9947], ["Ga", 0.2521, 0.0316, 0.0045], ["Ga", 0.9664, 0.8034, 0.9891], ["Ga", 0.2219, 0.5122, 0.0081], ["Ga", 0.5296, 0.2387, 0.9988], ["Ga", 0.7386, 0.0024, 0.0022], ["Ga", 0.4855, 0.7221, 0.9956], ["Ga", 0.7157, 0.5314, 0.0016], ["O", 0.1115, 0.4918, 0.5872], ["O", 0.7148, 0.6798, 0.7042], ["O", 0.2116, 0.5477, 0.6987], ["Lu", 0.2623, 0.9864, 0.5122], ["O", 0.6695, 0.101, 0.4707], ["Lu", 0.8596, 0.2439, 0.881], ["O", 0.9416, 0.4753, 0.8756], ["O", 0.9715, 0.9359, 0.8272], ["Lu", 0.3561, 0.0802, 0.645], ["O", 0.7554, 0.6297, 0.787], ["Lu", 0.52, 0.256, 0.7363], ["O", 0.6572, 0.6434, 0.6055], ["O", 0.6784, 0.3022, 0.8847], ["O", 0.8715, 0.1736, 0.8109], ["O", 0.6635, 0.6345, 0.8857], ["O", 0.5422, 0.5957, 0.485], ["O", 0.9091, 0.8638, 0.4651], ["Lu", 0.5899, 0.4625, 0.9124], ["O", 0.1411, 0.1299, 0.974], ["Lu", 0.0313, 0.7848, 0.519], ["Lu", 0.6939, 0.4199, 0.6278], ["Lu", 0.5919, 0.7649, 0.6585], ["Lu", 0.3687, 0.3087, 0.837], ["Lu", 0.6667, 0.514, 0.7369], ["O", 0.9207, 0.8745, 0.5661], ["O", 0.2091, 0.647, 0.8565], ["O", 0.1999, 0.0113, 0.7945], ["Lu", 0.2041, 0.7176, 0.9176], ["Al", 0.8246, 0.9655, 0.703], ["Lu", 0.137, 0.998, 0.7195], ["O", 0.0291, 0.2516, 0.5832], ["Lu", 0.1702, 0.3698, 0.734], ["O", 0.418, 0.652, 0.6546], ["O", 0.4241, 0.1813, 0.7892], ["O", 0.453, 0.4692, 0.8625], ["Lu", 0.9416, 0.4419, 0.5595], ["O", 0.0187, 0.7752, 0.9311], ["O", 0.0347, 0.3469, 0.7889], ["O", 0.3478, 0.3218, 0.7148], ["O", 0.8045, 0.8807, 0.7518], ["O", 0.379, 0.7636, 0.9502], ["Lu", 0.8302, 0.6344, 0.848], ["O", 0.9991, 0.6492, 0.8061], ["O", 0.9727, 0.7245, 0.6446], ["O", 0.1898, 0.2652, 0.8594], ["O", 0.5594, 0.9737, 0.7769], ["O", 0.0558, 0.0061, 0.4997], ["Lu", 0.8091, 0.9952, 0.521], ["Lu", 0.0673, 0.2138, 0.5158], ["O", 0.1553, 0.5546, 0.9568], ["O", 0.8523, 0.9179, 0.968], ["Lu", 0.0292, 0.5396, 0.6601], ["O", 0.7203, 0.9187, 0.6626], ["O", 0.2211, 0.1567, 0.4764], ["Lu", 0.2988, 0.7346, 0.7113], ["O", 0.9201, 0.4994, 0.7175], ["O", 0.3372, 0.0771, 0.5662], ["O", 0.0299, 0.0968, 0.8865], ["Lu", 0.1303, 0.8115, 0.8074], ["O", 0.7681, 0.0691, 0.8833], ["O", 0.1799, 0.8394, 0.5612], ["Lu", 0.2243, 0.4979, 0.5231], ["Lu", 0.7903, 0.9921, 0.8106], ["O", 0.3513, 0.5759, 0.5646], ["Lu", 0.4977, 0.7897, 0.4842], ["O", 0.0378, 0.4115, 0.4964], ["O", 0.0966, 0.3479, 0.6596], ["O", 0.4801, 0.7863, 0.5509], ["O", 0.2692, 0.4486, 0.7952], ["O", 0.4539, 0.9079, 0.6259], ["O", 0.157, 0.0737, 0.6455], ["Lu", 0.0662, 0.8918, 0.6232], ["O", 0.9563, 0.29, 0.9445], ["O", 0.3011, 0.8155, 0.4778], ["Lu", 0.8722, 0.2799, 0.7522], ["Lu", 0.3898, 0.9964, 0.8178], ["Lu", 0.3308, 0.7558, 0.6016], ["Al", 0.3987, 0.9039, 0.9217], ["Lu", 0.6805, 0.1046, 0.6411], ["O", 0.3494, 0.0214, 0.9555], ["O", 0.3607, 0.3991, 0.4719], ["O", 0.4068, 0.1246, 0.8733], ["O", 0.8721, 0.2033, 0.5003], ["O", 0.5783, 0.5973, 0.9748], ["O", 0.5745, 0.4017, 0.5729], ["Lu", 0.5186, 0.9817, 0.5659], ["Lu", 0.9636, 0.4787, 0.9422], ["O", 0.232, 0.3183, 0.5464], ["O", 0.7992, 0.2576, 0.6329], ["O", 0.4937, 0.2993, 0.9456], ["O", 0.5334, 0.1045, 0.693], ["O", 0.7774, 0.4771, 0.9506], ["Lu", 0.2191, 0.1158, 0.9075], ["Lu", 0.5845, 0.1386, 0.9082], ["O", 0.1314, 0.6302, 0.4704], ["O", 0.2721, 0.9038, 0.8841], ["O", 0.5195, 0.1551, 0.6074], ["O", 0.328, 0.9942, 0.7116], ["Lu", 0.5399, 0.5862, 0.5546], ["O", 0.8654, 0.5096, 0.6163], ["Lu", 0.0707, 0.1453, 0.817], ["O", 0.8075, 0.1279, 0.7092], ["Lu", 0.6099, 0.7693, 0.7681], ["O", 0.4952, 0.8218, 0.7148], ["O", 0.6372, 0.1155, 0.9759], ["O", 0.7687, 0.8313, 0.8563], ["Al", 0.4842, 0.9792, 0.7248], ["O", 0.9247, 0.6298, 0.539], ["O", 0.2166, 0.814, 0.6546], ["Lu", 0.9853, 0.1833, 0.6577], ["Lu", 0.8404, 0.707, 0.5961], ["Lu", 0.9069, 0.6925, 0.7428], ["O", 0.5504, 0.9115, 0.904], ["O", 0.4626, 0.9887, 0.4944], ["Lu", 0.3803, 0.4594, 0.6679], ["O", 0.0834, 0.8095, 0.7398], ["O", 0.693, 0.8276, 0.4975], ["O", 0.3056, 0.7682, 0.781], ["O", 0.5147, 0.7735, 0.831], ["Al", 0.164, 0.3363, 0.6035], ["Lu", 0.389, 0.612, 0.8168], ["Lu", 0.1008, 0.4862, 0.8308], ["O", 0.0586, 0.1825, 0.729], ["O", 0.7044, 0.0219, 0.5747], ["Al", 0.6174, 0.7868, 0.8747], ["O", 0.3213, 0.3183, 0.6227], ["Lu", 0.9141, 0.9389, 0.8975], ["Lu", 0.4199, 0.273, 0.5665], ["O", 0.9674, 0.9767, 0.6765], ["O", 0.5735, 0.4161, 0.6821], ["O", 0.5049, 0.5935, 0.76], ["O", 0.6878, 0.3339, 0.7611]]}, "structure_after_r2scan": {"lattice_angstrom": [[10.9, 0.0, 0.0], [0.0, 10.9, 0.0], [0.0, 0.0, 30.84]], "sites_fractional": [["Ga", 0.0032, 0.9847, 0.4413], ["Ga", 0.2802, 0.2642, 0.4396], ["Ga", 0.0279, 0.5069, 0.4431], ["Ga", 0.2317, 0.7279, 0.4335], ["Ga", 0.5404, 0.0367, 0.4451], ["Ga", 0.7686, 0.2305, 0.4537], ["Ga", 0.4841, 0.4813, 0.4434], ["Ga", 0.7686, 0.7732, 0.4453], ["P", 0.1349, 0.3746, 0.3961], ["P", 0.3968, 0.1306, 0.3975], ["P", 0.1282, 0.8753, 0.3939], ["P", 0.3792, 0.6176, 0.3953], ["P", 0.636, 0.3668, 0.406], ["P", 0.8861, 0.1258, 0.3998], ["P", 0.6265, 0.876, 0.3987], ["P", 0.8741, 0.619, 0.4038], ["Ga", 0.0039, 0.2516, 0.3536], ["Ga", 0.2592, 0.0059, 0.3541], ["Ga", 0.9947, 0.7465, 0.3542], ["Ga", 0.2509, 0.4994, 0.3511], ["Ga", 0.512, 0.2573, 0.3538], ["Ga", 0.7539, 0.0035, 0.3544], ["Ga", 0.502, 0.7518, 0.3531], ["Ga", 0.7495, 0.4971, 0.3569], ["P", 0.125, 0.125, 0.3093], ["P", 0.375, 0.375, 0.3093], ["P", 0.125, 0.625, 0.3093], ["P", 0.375, 0.875, 0.3093], ["P", 0.625, 0.125, 0.3093], ["P", 0.875, 0.375, 0.3093], ["P", 0.625, 0.625, 0.3093], ["P", 0.875, 0.875, 0.3093], ["Ga", 0.0, 0.0, 0.2651], ["Ga", 0.25, 0.25, 0.2651], ["Ga", 0.0, 0.5, 0.2651], ["Ga", 0.25, 0.75, 0.2651], ["Ga", 0.5, 0.0, 0.2651], ["Ga", 0.75, 0.25, 0.2651], ["Ga", 0.5, 0.5, 0.2651], ["Ga", 0.75, 0.75, 0.2651], ["P", 0.125, 0.375, 0.2209], ["P", 0.375, 0.125, 0.2209], ["P", 0.125, 0.875, 0.2209], ["P", 0.375, 0.625, 0.2209], ["P", 0.625, 0.375, 0.2209], ["P", 0.875, 0.125, 0.2209], ["P", 0.625, 0.875, 0.2209], ["P", 0.875, 0.625, 0.2209], ["Ga", 0.0, 0.25, 0.1767], ["Ga", 0.25, 0.0, 0.1767], ["Ga", 0.0, 0.75, 0.1767], ["Ga", 0.25, 0.5, 0.1767], ["Ga", 0.5, 0.25, 0.1767], ["Ga", 0.75, 0.0, 0.1767], ["Ga", 0.5, 0.75, 0.1767], ["Ga", 0.75, 0.5, 0.1767], ["P", 0.125, 0.125, 0.1325], ["P", 0.375, 0.375, 0.1325], ["P", 0.125, 0.625, 0.1325], ["P", 0.375, 0.875, 0.1325], ["P", 0.625, 0.125, 0.1325], ["P", 0.875, 0.375, 0.1325], ["P", 0.625, 0.625, 0.1325], ["P", 0.875, 0.875, 0.1325], ["Ga", 0.999, 0.0005, 0.0866], ["Ga", 0.2464, 0.2555, 0.0899], ["Ga", 0.9914, 0.5076, 0.0863], ["Ga", 0.2394, 0.757, 0.0874], ["Ga", 0.4982, 0.999, 0.088], ["Ga", 0.7511, 0.2522, 0.0884], ["Ga", 0.4974, 0.4981, 0.0891], ["Ga", 0.7424, 0.7556, 0.086], ["P", 0.108, 0.3652, 0.0441], ["P", 0.3812, 0.1401, 0.0486], ["P", 0.1194, 0.879, 0.0373], ["P", 0.36, 0.6198, 0.0471], ["P", 0.6259, 0.3781, 0.046], ["P", 0.8696, 0.1242, 0.0437], ["P", 0.6036, 0.8654, 0.04], ["P", 0.8689, 0.6409, 0.0371], ["Ga", 0.0037, 0.2243, 0.9946], ["Ga", 0.2471, 0.0332, 0.0058], ["Ga", 0.9531, 0.8001, 0.9882], ["Ga", 0.2155, 0.5124, 0.0079], ["Ga", 0.5205, 0.24, 0.0005], ["Ga", 0.7308, 0.0043, 0.0024], ["Ga", 0.4755, 0.7219, 0.9952], ["Ga", 0.7078, 0.5306, 0.0011], ["O", 0.1049, 0.4835, 0.5806], ["O", 0.7093, 0.6169, 0.6926], ["O", 0.2132, 0.5385, 0.6952], ["Lu", 0.2524, 0.9811, 0.5114], ["O", 0.6793, 0.0958, 0.472], ["Lu", 0.8366, 0.2429, 0.8844], ["O", 0.9176, 0.4755, 0.8728], ["O", 0.9472, 0.9389, 0.8261], ["Lu", 0.3425, 0.0736, 0.6434], ["O", 0.7289, 0.6129, 0.7838], ["Lu", 0.4964, 0.2425, 0.7336], ["O", 0.6511, 0.6378, 0.6031], ["O", 0.6552, 0.3007, 0.8861], ["O", 0.8514, 0.1772, 0.8172], ["O", 0.6442, 0.6356, 0.8855], ["O", 0.5409, 0.5857, 0.4853], ["O", 0.9084, 0.8545, 0.4639], ["Lu", 0.5698, 0.4617, 0.9127], ["O", 0.1354, 0.1328, 0.9765], ["Lu", 0.0258, 0.7715, 0.517], ["Lu", 0.6897, 0.4267, 0.636], ["Lu", 0.5875, 0.7453, 0.659], ["Lu", 0.3437, 0.3097, 0.838], ["Lu", 0.625, 0.5019, 0.7393], ["O", 0.9136, 0.8579, 0.5655], ["O", 0.178, 0.6426, 0.8568], ["O", 0.176, 0.0106, 0.7921], ["Lu", 0.1839, 0.7207, 0.9168], ["Al", 0.8102, 0.9434, 0.7058], ["Lu", 0.1162, 0.0021, 0.7183], ["O", 0.0181, 0.245, 0.5793], ["Lu", 0.1429, 0.3682, 0.7308], ["O", 0.4163, 0.638, 0.6521], ["O", 0.4014, 0.1847, 0.7896], ["O", 0.4277, 0.4701, 0.8643], ["Lu", 0.9255, 0.4289, 0.5518], ["O", 0.9929, 0.7615, 0.9302], ["O", 0.0197, 0.3293, 0.789], ["O", 0.3227, 0.3044, 0.711], ["O", 0.7712, 0.8419, 0.7495], ["O", 0.3625, 0.7613, 0.9519], ["Lu", 0.8046, 0.6334, 0.8442], ["O", 0.9717, 0.6462, 0.8019], ["O", 0.9463, 0.7175, 0.6468], ["O", 0.1713, 0.2526, 0.8619], ["O", 0.5324, 0.9686, 0.7761], ["O", 0.0331, 0.0112, 0.5014], ["Lu", 0.8027, 0.9737, 0.5218], ["Lu", 0.0588, 0.2131, 0.5117], ["O", 0.1399, 0.5608, 0.9595], ["O", 0.8421, 0.9173, 0.9684], ["Lu", 0.0418, 0.5419, 0.6544], ["O", 0.6995, 0.9097, 0.6657], ["O", 0.208, 0.1445, 0.4719], ["Lu", 0.2995, 0.7188, 0.7083], ["O", 0.9627, 0.4934, 0.7154], ["O", 0.3306, 0.0689, 0.5642], ["O", 0.0112, 0.0856, 0.8908], ["Lu", 0.0947, 0.8101, 0.8013], ["O", 0.7472, 0.0684, 0.8895], ["O", 0.171, 0.8332, 0.5592], ["Lu", 0.2202, 0.4891, 0.5205], ["Lu", 0.7705, 0.9938, 0.8018], ["O", 0.3445, 0.5609, 0.5649], ["Lu", 0.4948, 0.7811, 0.484], ["O", 0.0454, 0.4103, 0.492], ["O", 0.0958, 0.3458, 0.6529], ["O", 0.474, 0.7735, 0.5499], ["O", 0.2454, 0.4443, 0.7956], ["O", 0.4353, 0.8956, 0.6252], ["O", 0.1447, 0.0535, 0.6445], ["Lu", 0.0494, 0.8783, 0.6237], ["O", 0.9503, 0.2991, 0.9454], ["O", 0.2999, 0.814, 0.4769], ["Lu", 0.8544, 0.2606, 0.7537], ["Lu", 0.3674, 0.0062, 0.8156], ["Lu", 0.321, 0.7429, 0.5999], ["Al", 0.3833, 0.9021, 0.9237], ["Lu", 0.67, 0.092, 0.6402], ["O", 0.3461, 0.0243, 0.9574], ["O", 0.3612, 0.3893, 0.4716], ["O", 0.3894, 0.1202, 0.8736], ["O", 0.8581, 0.2579, 0.503], ["O", 0.5678, 0.5953, 0.9758], ["O", 0.5689, 0.3932, 0.5801], ["Lu", 0.5091, 0.9688, 0.5662], ["Lu", 0.9506, 0.4892, 0.9388], ["O", 0.2257, 0.3053, 0.542], ["O", 0.7853, 0.2488, 0.6492], ["O", 0.4774, 0.3023, 0.9485], ["O", 0.5185, 0.0905, 0.6912], ["O", 0.7653, 0.4768, 0.9498], ["Lu", 0.2023, 0.1076, 0.9096], ["Lu", 0.5641, 0.1356, 0.9102], ["O", 0.1298, 0.6294, 0.469], ["O", 0.2484, 0.904, 0.8901], ["O", 0.512, 0.1417, 0.6062], ["O", 0.3112, 0.9752, 0.7097], ["Lu", 0.5326, 0.5713, 0.555], ["O", 0.8632, 0.4937, 0.6119], ["Lu", 0.0492, 0.1381, 0.8219], ["O", 0.7918, 0.0779, 0.7377], ["Lu", 0.5862, 0.7653, 0.7751], ["O", 0.4905, 0.8063, 0.7152], ["O", 0.6267, 0.1176, 0.9778], ["O", 0.7319, 0.8298, 0.8474], ["Al", 0.469, 0.9635, 0.7221], ["O", 0.915, 0.6187, 0.5336], ["O", 0.1932, 0.7744, 0.6513], ["Lu", 0.9814, 0.1845, 0.6512], ["Lu", 0.8336, 0.6882, 0.5933], ["Lu", 0.8859, 0.6717, 0.7359], ["O", 0.5356, 0.908, 0.9069], ["O", 0.4621, 0.9835, 0.4946], ["Lu", 0.363, 0.4405, 0.6635], ["O", 0.0325, 0.8268, 0.7369], ["O", 0.6914, 0.8194, 0.4968], ["O", 0.2659, 0.751, 0.7763], ["O", 0.4771, 0.7723, 0.8342], ["Al", 0.1557, 0.3297, 0.5977], ["Lu", 0.3539, 0.6103, 0.8174], ["Lu", 0.0707, 0.4862, 0.8264], ["O", 0.0333, 0.187, 0.7204], ["O", 0.6978, 0.0097, 0.575], ["Al", 0.5917, 0.7859, 0.8744], ["O", 0.3093, 0.296, 0.6188], ["Lu", 0.8873, 0.9363, 0.8953], ["Lu", 0.4171, 0.2622, 0.565], ["O", 0.9358, 0.9862, 0.6716], ["O", 0.5465, 0.3983, 0.6837], ["O", 0.4734, 0.598, 0.7613], ["O", 0.6689, 0.3222, 0.7577]]}, "definitions": "The barrier for holes is the channel's valence edge less the insulator's, and that for electrons is the insulator's conduction edge less the channel's. By our own rule, the glass's valence edge passes over one filled level for every 20 anions, which in oxides usually puts it 0.2 to 0.7 eV under the highest, and with nitrogen can put it further. Its conduction edge passes over up to as many empty levels that are spread over fewer than ten atoms.", "run_times": ["r²SCAN and HSE06 on the channel's crystal in our DFT code (8 atoms): 15 s on 16 vCPUs (AMD EPYC).", "melt, quench and vibrations of the glass with PET-MAD, 6 runs (100 atoms): 1,459 to 2,030 s each on 4 vCPUs (AMD EPYC, Intel Xeon).", "r²SCAN relaxation of the glass in our DFT code, 6 runs (100 atoms): 178 to 624 s each on 16 vCPUs (AMD EPYC, Intel Xeon).", "levels of the glass in our DFT code, once with HSE06 and twice with dielectric-dependent PBE0, 6 runs (100 atoms): 453 to 827 s each on 16 vCPUs (AMD EPYC, Intel Xeon).", "melt and quench of the insulator on the channel with PET-MAD, 10 runs (220 atoms): 677 to 1,339 s each on 16 vCPUs (AMD EPYC, Intel Xeon).", "r²SCAN relaxation of the stack in our DFT code, 10 runs (220 atoms): 313 to 655 s each on 16 vCPUs (AMD EPYC, Intel Xeon)."]}